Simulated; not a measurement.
{"material": "amorphous Al₃₉Ta₃₁Ti₃₀ oxide", "nominal_atomic_percent": {"Al": 13.18, "O": 66.22, "Ta": 10.47, "Ti": 10.14}, "how_its_cells_were_made": "The learned potential PET-MAD-S 1.6 cooled 6 melts of about 101 atoms (starting temperature 4000 to 4400 K) at 88 to 98 K/ps, with its pressure corrected to DFT's, to 45% of their starting temperature, and then to 300 K in a few ps. VASP, in r²SCAN+rVV10 without spin, then relaxed each glass's atoms and volume at 0 K. Springs kept the hot anions from pairing. So fast a quench leaves more disorder than a real glass has, and the composition may really crystallise or unmix.", "cell": "Number 5 of 6. One cell's values scatter about the glass's.", "atoms_in_the_cell": {"Al": 13, "O": 67, "Ta": 11, "Ti": 10}, "structure": {"method": "A learned potential's quench, last relaxed in r²SCAN+rVV10 by our DFT code.", "cubic_cell_side_angstrom": 10.581, "positions_angstrom": {"Al": [[10.48, 3.69, 6.86], [7.79, 6.79, 0.16], [4.86, 0.79, 9.84], [1.84, 8.92, 5.52], [0.35, 0.73, 6.39], [5.04, 8.62, 5.68], [4.89, 2.23, 4.88], [5.26, 7.33, 8.61], [3.25, 3.7, 6.91], [6.26, 4.33, 2.87], [7.43, 9.29, 9.37], [3.5, 0.56, 7.1], [7.66, 7.49, 7.19]], "O": [[8.35, 2.54, 10.35], [8.15, 8.53, 0.48], [6.02, 3.88, 1.08], [4.61, 5.22, 2.75], [7.49, 9.32, 7.52], [10.15, 5.34, 6.31], [5.66, 3.81, 4.57], [9.71, 6.8, 3.66], [7.97, 0.99, 4.7], [2.45, 8.98, 0.41], [7.96, 1.25, 7.8], [0.26, 9.04, 1.49], [4.08, 5.05, 6.18], [1.56, 3.78, 7.44], [1.96, 10.55, 6.3], [7.52, 2.95, 2.74], [6.17, 1.94, 6.31], [5.86, 2.31, 9.69], [8.23, 3.56, 5.65], [5.72, 7.39, 6.88], [3.52, 0.79, 8.79], [2.17, 6.23, 8.21], [5.96, 9.05, 2.48], [9.65, 4.38, 3.78], [6.11, 4.16, 8.04], [3.67, 7.37, 1.95], [7.16, 5.53, 3.9], [8.9, 10.25, 9.69], [10.28, 0.98, 0.5], [0.1, 5.33, 9.12], [0.57, 7.82, 6.07], [0.87, 8.41, 8.66], [7.79, 5.17, 9.92], [9.15, 7.23, 8.11], [3.65, 3.77, 8.64], [9.84, 3.91, 1.28], [2.11, 6.19, 0.1], [4.99, 10.25, 6.59], [9.24, 3.4, 8.17], [3.67, 2.15, 6.23], [9.87, 10.1, 5.7], [3.92, 8.41, 8.66], [3.6, 2.42, 3.61], [10.33, 1.81, 2.99], [6.58, 6.53, 1.42], [3.39, 8.36, 5.42], [3.17, 9.96, 2.92], [2.3, 1.55, 1.47], [3.41, 4.2, 0.38], [5.37, 7.19, 4.45], [6.63, 9.4, 5.04], [10.44, 2.31, 5.68], [1.49, 4.24, 2.27], [5.03, 1.18, 1.08], [1.47, 6.65, 2.54], [7.7, 0.59, 1.71], [5.51, 0.91, 3.76], [4.84, 5.96, 9.6], [6.07, 10.19, 9.8], [8.5, 7.59, 5.55], [6.9, 7.55, 9.2], [0.21, 1.12, 8.08], [1.0, 8.98, 3.92], [9.46, 6.29, 0.9], [0.92, 3.18, 10.13], [7.37, 5.69, 6.48], [8.79, 9.46, 3.12]], "Ta": [[8.96, 2.47, 4.11], [9.24, 9.89, 1.19], [6.84, 2.15, 0.86], [2.0, 4.61, 9.37], [5.72, 5.61, 5.45], [2.99, 5.41, 1.8], [2.37, 7.83, 9.48], [0.68, 2.38, 1.36], [10.38, 5.56, 2.36], [7.4, 3.05, 7.3], [2.04, 8.63, 2.26]], "Ti": [[0.19, 6.86, 7.61], [9.75, 8.67, 4.64], [9.44, 1.32, 9.16], [9.35, 4.4, 10.06], [6.89, 0.12, 6.43], [6.9, 10.29, 3.39], [5.17, 4.22, 9.75], [3.81, 1.08, 2.51], [5.46, 7.31, 2.54], [8.77, 5.71, 5.01]]}}, "density": {"method": "The volume that VASP's r²SCAN+rVV10 gave after the learned potential's quench.", "known_error": "It was 4% from the measured density (root mean square) in 45 oxide glasses and dense films.", "g_per_cm3": 5.45}, "thermal_conductivity": {"method": "Calculated by the harmonic theory of Allen and Feldman, in r²SCAN+rVV10 without spin, by our plane-wave PAW DFT code. That relaxed the cell's atoms again at its volume, to 0.003 eV/Å, and found its force constants by perturbation theory, at 500 eV and Γ. They were interpolated to 4×4×4 wavevectors, with the long-ranged forces of the Born charges. A mode's diffusivity sums its couplings to the others by the heat flux, and we gave that sum's delta function a Gaussian's standard deviation of 1.3 meV, which is four spacings of the lower half of the modes. The modes have Bose–Einstein statistics, and the structure is frozen at every temperature. Anharmonicity, the long free paths of sound waves, any electrons' heat and a film's interfaces are left out.", "known_error": "It usually reads low, and it failed its check on films. For about 55 bulk oxide glasses at room temperature, it gave a median 0.8 of the measured value, and 0.65 to 1.1 for eight in ten. About a quarter of those were measured as diffusivities, which we multiplied by our own heat capacities. For 19 oxide and nitride films the median was 0.8 too, but that range was 0.5 to 1.6, and it predicted the changes between one laboratory's films no better than assuming none. In–Zn and In–Ga–Zn oxides read 0.45 to 0.75, and no oxide of Hf or Zr could be checked. Other temperatures are nearly unchecked, and the cold values can be much lower still, as Si₃N₄'s was at 100 K.", "at_300_k_w_per_m_k": 0.953, "along_x_y_and_z_at_300_k_w_per_m_k": [1.01, 0.968, 0.887], "by_temperature_w_per_m_k": {"100 K": 0.409, "150 K": 0.609, "200 K": 0.76, "250 K": 0.872, "300 K": 0.953, "400 K": 1.06, "500 K": 1.12, "600 K": 1.16}}, "dielectric_response": {"method": "Perturbation theory in r²SCAN+rVV10 by our DFT code, on a shifted 2×2×2 mesh, with the ions' part from the harmonic modes at Γ. One soft mode can dominate that part in a cell.", "known_error": "These weren't themselves checked against measurements. In 356 oxide cells both constants were a median 2% above those of a method in VASP, whose static constant erred by about 25% against measured oxides. That one was 1.6 to 1.8 times too high for five of nine films with much La or Zr, and only 0.4 to 0.6 of the four highest measured constants, those of Nb₂O₅, SrTa₂O₆, LaLuO₃ and a bismuth borate.", "electronic_dielectric_constant": 4.24, "static_dielectric_constant": 16.8, "mean_born_charges_e": {"Al": 3.15, "O": -2.29, "Ta": 5.85, "Ti": 4.85}}, "run_times": ["r²SCAN+rVV10 relaxation, perturbation theory with a field and Allen–Feldman sums in our DFT code (101 atoms): 519 s on 16 vCPUs (AMD EPYC)."]}